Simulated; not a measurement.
{"formula": "LaMgGa", "space_group": "Pnma", "property": "orbital make-up of the electronic states", "method": {"name": "r²SCAN, with Löwdin's projections of the states", "program": "our DFT code", "known_error": "In our tests on 61 crystals, our DFT code and VASP agreed within 0.05 eV on a centre and 1 point on a share nine times in ten, but another choice of orbitals often changes a share by 10 to 60% of itself, and typically moves a centre by 0.1 eV, or by 0.3 for an early metal's d and 0.7 for a metal's p."}, "notes": ["Our DFT code projects the states on free atoms' orbitals, made orthogonal by Löwdin's method, and our own script averages over energy, so counts and shares are approximate.", "A shell's centre is the mean energy of the middle 80% of its filled states, over all its element's atoms, and its marks are the means around their 10% and 90% points. Its count includes its share of the bonds, so a formally empty shell has one too.", "Energies are from the Fermi level, and states are counted down to −12 eV, or −17 for La 5d, Ga 4s and Ga 4p. A shell may have gaps between its marks, so its centre is a mean and needn't be a level. Weight in a distant band can pull a mark far out, and the centre too.", "Densities of states are of both spins, and are converged to about 5%, except beside narrow peaks and in dips. Those at the Fermi level are averaged over about 0.1 eV, so beside a steep edge they take in its tail.", "The rest of the states lies in shells that aren't named, such as most elements' outer s, or in no orbital, as between the atoms. Most metals' empty p shells aren't projected on, so their neighbours' counts and shares take in part of that weight.", "The d shell of La is wide enough to take in part of the neighbours' states, so its weight in the filled states and at the Fermi level can be too high.", "The f shell of La is empty in the free atom, so its count is mixed in from other states, and its weight in the filled states and at the Fermi level depends much on the projection."], "structure": {"cell": {"a": 7.787, "b": 4.606, "c": 8.532}, "sites": [["La", "4c", 0.0179, 0.25, 0.1823], ["Mg", "4c", 0.1456, 0.25, 0.5614], ["Ga", "4c", 0.2755, 0.25, 0.8842]], "relaxed_in": "r²SCAN", "starting_structure": "a calculated one from the Open Quantum Materials Database"}, "values": {"filled_shells": {"La 5d": {"electrons_per_atom": 2.3, "centre_eV": -1.76, "lower_mark_eV": -5.4, "upper_mark_eV": -0.5}, "La 4f": {"electrons_per_atom": 0.1, "centre_eV": -1.11, "lower_mark_eV": -3.4, "upper_mark_eV": -0.3}, "Ga 4s": {"electrons_per_atom": 1.3, "centre_eV": -6.15, "lower_mark_eV": -6.9, "upper_mark_eV": -3.8}, "Ga 4p": {"electrons_per_atom": 2.9, "centre_eV": -1.56, "lower_mark_eV": -3.3, "upper_mark_eV": -0.5}}, "states_at_the_fermi_level_per_eV_per_atom": 0.33, "mean_states_per_eV_per_atom_in_ranges_from_the_fermi_level": {"−1.5 to 0 eV": 0.72, "−0.3 to 0 eV": 0.27, "0 to 0.3 eV": 0.83, "0 to 1.5 eV": 0.75}, "shares_at_the_fermi_level_percent": {"La 5d": 61, "Ga 4p": 23, "La 4f": 4, "Ga 4s": 1, "the rest": 12}, "states_at_the_fermi_level_per_eV_per_atom_of_its_element": {"La 5d": 0.6, "La 4f": 0.042, "Ga 4s": 0.01, "Ga 4p": 0.23}}, "ground_state": {"method": "r²SCAN", "program": "our DFT code", "energy_above_hull_meV_per_atom": 34, "magnetic_order": "none"}, "notes_on_the_results": {"notes": ["Within 1.5 eV of the Fermi level the density of states, per eV and atom and averaged over about 0.1 eV, is highest (1.23) at the upper end of that range. Within 1.5 eV of the Fermi level it is lowest (0.24) at −0.10 eV.", "The remaining notes are on the crystal's structure and ground state.", "The crystal lies 34 meV per atom above another structure of this formula, a measured one (COD 7222781) in space group P-62m."]}, "run_times": {"this_property": ["Our DFT code, r²SCAN single point with density of states (12 atoms, 160 k-points, 1,008-point k-mesh for the density of states): 65 s on 16 vCPUs (Intel Xeon)."]}}